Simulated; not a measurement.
{"formula": "La2Ir4SnGe3", "space_group": "P-4m2", "property": "Mössbauer parameters", "of": {"nucleus": "119Sn"}, "method": {"name": "r²SCAN", "program": "dft", "known_error": "In our tests its isomer shifts missed 27 measured ones by 0.12 mm/s on average, and its splittings were typically a quarter off, and too large for tin(II)."}, "notes": ["The parameters are for atoms at rest. Velocities are for the γ ray of 23.87 keV. The splitting has the sign of eQVzz, for the excited level's tabulated quadrupole moment Q of −132 mb (Stone, IAEA, INDC(NDS)-0833, 2021).", "The isomer shift is against CaSnO₃ or SnO₂, from the density at the nucleus by a straight line that is fitted to the measured shifts of 27 sites. How well it ranks similar crystals hasn't been tested.", "Spin–orbit coupling is left out, which can move the gradients at and beside Ir and Sn. In our tests it moved some heavy elements' by next to nothing, and Bi's in Bi₂Se₃ by over half."], "structure": {"cell": {"a": 4.305, "c": 10.477}, "sites": [["La", "2g", 0, 0.5, 0.2471], ["Ir", "1a", 0, 0, 0], ["Ir", "1b", 0.5, 0.5, 0], ["Ir", "2g", 0, 0.5, 0.641], ["Sn", "1c", 0.5, 0.5, 0.5], ["Ge", "1d", 0, 0, 0.5], ["Ge", "2g", 0, 0.5, 0.875]], "relaxed_in": "r²SCAN", "starting_structure": "a calculated one from the Alexandria database"}, "values": {"sites": {"Sn": {"isomer_shift_mm_per_s": 1.57, "quadrupole_splitting_mm_per_s": 0.93, "Vzz_1e21_V_per_m2": -11.3, "asymmetry": 0, "Vzz_axis": "along c"}}}, "ground_state": {"method": "r²SCAN", "program": "dft", "energy_above_hull_meV_per_atom": 23, "magnetic_order": "none"}, "notes_on_the_results": {"notes": ["By Löwdin's projections, Sn's valence shell holds 1.30 s and 2.66 p electrons, of which the p orbital along the axis of Vzz holds 0.98 electrons, and the two across it 0.84 each on average. These counts move charge from anions to cations, so they compare only between sites with like neighbours, and to about 0.03 electron. In our tests an imbalance of under 0.2 electron followed the gradient poorly. In a few test crystals an s electron was worth about +3.6 mm/s of shift, and a p electron −0.4."]}, "run_times": {"this_property": ["r²SCAN single point with electric field gradients (10 atoms, 2,000 k-points): 24 s on 16 vCPUs (AMD EPYC).", "r²SCAN single point with electric field gradients (10 atoms, 968 k-points): 72 s on 4 vCPUs (AMD EPYC).", "r²SCAN single point (10 atoms, 432 k-points): 45 s on 4 vCPUs (AMD EPYC).", "Together these used 14 vCPU-minutes."]}}